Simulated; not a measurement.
{"formula": "PdN2O2", "space_group": "R-3m", "property": "orbital make-up of the electronic states", "method": {"name": "r²SCAN+rVV10, with Löwdin's projections of the states", "program": "our DFT code", "known_error": "In our tests on 61 crystals, our DFT code and VASP agreed within 0.05 eV on a centre and 1 point on a share nine times in ten, but another choice of orbitals often changes a share by 10 to 60% of itself, and typically moves a centre by 0.1 eV, or by 0.3 for an early metal's d and 0.7 for a metal's p."}, "notes": ["Our DFT code projects the states on free atoms' orbitals, made orthogonal by Löwdin's method, and our own script averages over energy, so counts and shares are approximate.", "A shell's centre is the mean energy of the middle 80% of its filled states, over all its element's atoms, and its marks are the means around their 10% and 90% points. Its count includes its share of the bonds, so a formally empty shell has one too.", "What a shell has below the lowest energy that is counted, as in the 2s bands of N, O and F, is left out, so its count can be short.", "Energies are from the valence-band top, and states are counted down to −12 eV. A shell may have gaps between its marks, so its centre is a mean and needn't be a level. Weight in a distant band can pull a mark far out, and the centre too.", "The shares of the highest filled and the lowest empty state are means over any states that are degenerate with them. Those within 0.3 eV can differ, since a flatter band nearby can outweigh that state.", "The rest of the states lies in shells that aren't named, such as most elements' outer s, or in no orbital, as between the atoms. Most metals' empty p shells aren't projected on, so their neighbours' counts and shares take in part of that weight.", "The remaining notes are on the crystal's structure and ground state.", "In our tests on compounds of Rh, Ir, Pd, Pt or Au with oxygen or a halogen, the gap in r²SCAN+rVV10 was typically 30 to 50% narrower than HSE06's, which may itself be too wide."], "structure": {"cell": {"a": 3.072, "c": 24.232}, "sites": [["Pd", "3a", 0, 0, 0], ["N", "6c", 0, 0, 0.4774], ["O", "6c", 0, 0, 0.2939]], "relaxed_in": "r²SCAN+rVV10", "starting_structure": "a calculated one from the Alexandria database"}, "values": {"filled_shells": {"Pd 4d": {"electrons_per_atom": 7.9, "centre_eV": -3.71, "lower_mark_eV": -6.4, "upper_mark_eV": -1.0}, "N 2p": {"electrons_per_atom": 3.0, "centre_eV": -4.84, "lower_mark_eV": -6.8, "upper_mark_eV": -3.3}, "O 2p": {"electrons_per_atom": 4.7, "centre_eV": -3.33, "lower_mark_eV": -6.3, "upper_mark_eV": -0.8}}, "shares_within_0.3_eV_of_the_valence_band_top_percent": {"O 2p": 54, "Pd 4d": 41, "the rest": 5}, "shares_within_0.3_eV_of_the_conduction_band_bottom_percent": {"O 2p": 47, "Pd 4d": 44, "N 2p": 1, "the rest": 8}, "shares_of_the_highest_filled_state_percent": {"O 2p": 51, "Pd 4d": 41, "the rest": 7}, "shares_of_the_lowest_empty_state_percent": {"Pd 4d": 46, "O 2p": 45, "N 2p": 1, "the rest": 8}}, "ground_state": {"method": "r²SCAN+rVV10", "program": "our DFT code", "energy_above_hull_meV_per_atom": 71, "magnetic_order": "none"}, "run_times": {"this_property": ["Our DFT code, r²SCAN+rVV10 single point with density of states (5 atoms, 10×10×10 k-mesh, 21×21×21 k-mesh for the density of states): 9 s on 16 vCPUs (AMD EPYC)."]}}